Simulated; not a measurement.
{"formula": "Ac2MgNpS6", "space_group": "P2_1/c", "property": "orbital make-up of the electronic states", "method": {"name": "r²SCAN+rVV10, with Löwdin's projections of the states", "program": "our DFT code", "known_error": "In our tests on 61 crystals, our DFT code and VASP agreed within 0.05 eV on a centre and 1 point on a share nine times in ten, but another choice of orbitals often changes a share by 10 to 60% of itself, and typically moves a centre by 0.1 eV, or by 0.3 for an early metal's d and 0.7 for a metal's p."}, "notes": ["Our DFT code projects the states on free atoms' orbitals, made orthogonal by Löwdin's method, and our own script averages over energy, so counts and shares are approximate.", "A shell's centre is the mean energy of the middle 80% of its filled states, over all its element's atoms, and its marks are the means around their 10% and 90% points. Its count includes its share of the bonds, so a formally empty shell has one too.", "In reality the 5f states of Np are much changed by spin–orbit coupling and by correlation, which are left out, so their figures are only a rough guide.", "The shares of the highest filled and the lowest empty state are means over any states that are degenerate with them. Those within 0.3 eV can differ, since a flatter band nearby can outweigh that state.", "The rest of the states lies in shells that aren't named, such as most elements' outer s, or in no orbital, as between the atoms. Most metals' empty p shells aren't projected on, so their neighbours' counts and shares take in part of that weight.", "The d shells of Ac and Np are wide enough to take in part of the neighbours' states, so their weight in the filled states can be too high.", "The f shell of Ac is empty in the free atom, so its count is mixed in from other states, and its weight in the filled states depends much on the projection.", "The remaining notes are on the crystal's structure and ground state.", "A partly filled 5f shell has several states in r²SCAN, and a calculation can end in one that is up to 0.1 eV per atom above the lowest, with another gap and another ranking of the magnetic orders.", "The ground state's moments on neptunium are the spins alone, without the orbital moments that spin–orbit coupling brings. The real moments on neptunium, and their order, may be quite different, or they may vanish.", "r²SCAN puts the filled 5f levels of neptunium too high and the empty ones too low, so the real gap may be much wider than r²SCAN's.", "With spin–orbit coupling a gap in r²SCAN+rVV10 is usually too narrow, so it needn't be nearer the real one than the gap without.", "r²SCAN+rVV10 can choose the wrong magnetic order, or give one to a crystal that really has none."], "structure": {"cell": {"a": 6.796, "b": 7.411, "c": 11.899, "beta": 123.79}, "sites": [["Mg", "2a", 0, 0, 0], ["Ac", "4e", 0.2191, 0.0866, 0.7485], ["Np", "2d", 0.5, 0, 0.5], ["S", "4e", 0.1258, 0.1933, 0.4448], ["S", "4e", 0.2575, 0.6891, 0.4453], ["S", "4e", 0.3538, 0.03, 0.2431]], "relaxed_in": "r²SCAN+rVV10", "starting_structure": "a calculated one from the Alexandria database"}, "values": {"filled_shells": {"Ac 6d": {"electrons_per_atom": 1.7, "centre_eV": null, "lower_mark_eV": null, "upper_mark_eV": -1.3}, "Ac 5f": {"electrons_per_atom": 0.5, "centre_eV": -3.23, "lower_mark_eV": -11.5, "upper_mark_eV": -1.0}, "Np 6d": {"electrons_per_atom": 2.4, "centre_eV": null, "lower_mark_eV": null, "upper_mark_eV": -1.7}, "Np 5f": {"electrons_per_atom": 3.9, "centre_eV": -0.61, "lower_mark_eV": -2.0, "upper_mark_eV": -0.1}, "S 3p": {"electrons_per_atom": 4.7, "centre_eV": -2.1, "lower_mark_eV": -3.6, "upper_mark_eV": -0.9}}, "shares_within_0.3_eV_of_the_valence_band_top_percent": {"Np 5f": 78, "S 3p": 18, "Ac 6d": 2, "Ac 5f": 1, "the rest": 1}, "shares_within_0.3_eV_of_the_conduction_band_bottom_percent": {"Np 5f": 79, "S 3p": 11, "Ac 6d": 5, "Ac 5f": 2, "the rest": 3}, "shares_of_the_highest_filled_state_percent": {"Np 5f": 70, "S 3p": 25, "Ac 6d": 3, "Ac 5f": 2, "the rest": 1}, "shares_of_the_lowest_empty_state_percent": {"Np 5f": 80, "S 3p": 8, "Ac 6d": 6, "Ac 5f": 1, "the rest": 5}, "other_spins_edge_below_the_valence_band_top_eV": 0.69, "other_spins_edge_above_the_conduction_band_bottom_eV": 0.58, "top_and_bottom_have_opposite_spins": false}, "ground_state": {"method": "r²SCAN+rVV10", "program": "our DFT code", "energy_above_hull_meV_per_atom": 52, "magnetic_order": "ferromagnetic"}, "notes_on_the_results": {"notes": ["Part of Ac 6d lies far down, among the s bands, which pull its lower mark down to −11.7 eV, and can pull its centre too, which comes out at −3.89 eV, so neither is given as a value.", "Part of Np 6d lies far down, among the s bands, which pull its lower mark down to −12.1 eV, and can pull its centre too, which comes out at −4.42 eV, so neither is given as a value.", "Energies are from the valence-band top, and states are counted down to −12 eV, or −17 for Ac 6d, Np 6d and S 3p. A shell may have gaps between its marks, so its centre is a mean and needn't be a level. Weight in a distant band can pull a mark far out, and the centre too."]}, "run_times": {"this_property": ["Our DFT code, r²SCAN+rVV10 single point with density of states (20 atoms, 48 k-points, 384-point k-mesh for the density of states, spin-polarised): 5.0 min on 16 vCPUs (Intel Xeon)."]}}